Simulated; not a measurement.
{"material": "amorphous Ge₄₁Sb₂₇S₂₅Te₇", "family": "selector and phase-change alloys", "design": {"base": "Ge", "second": "Te", "second_percent": 7, "third": "S", "third_percent": 25, "fourth": "Sb", "fourth_percent": 27}, "nominal_atomic_percent": {"Ge": 41.0, "S": 25.0, "Sb": 27.0, "Te": 7.0}, "method": "One cell of this glass, which learned potentials quenched from the melt and DFT then relaxed. One cell's values scatter about the glass's. The melts were cooled under a load, which was chosen to bring six trial glasses near their measured densities. So fast a quench leaves more disorder than a real glass has, and the composition may really crystallise or unmix. The cells were relaxed in r²SCAN+rVV10 at one k-point, without spin, first by VASP and then more tightly by our DFT code, which moved this cell's atoms by up to 0.02 Å. The density, the neighbours, the spectrum and HSE06's levels are our DFT code's, of the cells as it left them. The moduli, the formation energy and any dielectric constant are VASP's, of the cells as VASP had left them. A cell counts as relaxed if no force is over 0.15 eV/Å. A learned potential proposes how the ions follow a strain or a field, and directions in which it slides are pinned. That can leave one cell's modulus a fifth too high. The moduli are Voigt's averages, an upper bound. Neighbours are counted within 0.4 Å of the sum of their covalent radii but not across four-membered rings, and their means are over the atoms. The mean bond length averages each kind of bond's median. The formation energy is from the elements' crystals and molecules, whose runs had their own cutoff and k-meshes, with no correction. The electrons' responses are plain r²SCAN's. The spectrum is our DFT code's, of independent electrons on a 2×2×2 mesh, with the empty bands raised by HSE06's shift. Tauc's line is fitted where α is 100,000 to 400,000 per cm. The index is at 1550 nm, from that spectrum alone. The index leaves out the defects' absorption, below the Tauc gap or under 0.25 eV in r²SCAN. A nearly gapless cell's index can be a fifth from the others'. In plain r²SCAN this cell's gap is 0.33 eV at Γ, but 0.06 eV on the spectrum's mesh, so a gap at Γ overstates its band gap.", "check_against_measurements": {"summary": "Against measurements on chalcogenide films and glasses, this method's mean error, and its root-mean-square error in a change, were: density 3% low and 4% (32 cases, and 1 with no value); Young's modulus 14% low and 20% (32 cases); index 7% high and 11% (18 cases); dielectric constant κ 4% high and 24% (8 cases, and 2 with no value); Tauc gap 22% low and 29% (27 cases). Over amorphous materials of all sorts, they were 1% high and 2% for 50 bond lengths, and 1% high and 13% for 53 coordination numbers. Between like materials the Tauc gap did no better than predicting no change. There were too few cases to judge dielectric constant κ. No formation energy or thermal conductivity was compared. The check didn't have our DFT code's relaxation, spectra and levels, so the errors with those are untested.", "properties": {"density": {"bar": "met", "least_change_taken_as_resolved": "10%"}, "Young's modulus": {"bar": "missed, with an error in a change of 20%, against a bar of 13% and 44% for predicting no change", "least_change_taken_as_resolved": "22%"}, "refractive index": {"bar": "missed, with an error in a change of 11%, against a bar of 3.5% and 22% for predicting no change", "least_change_taken_as_resolved": "13%"}, "mean bond length": {"bar": "missed, with an error in a change of 2.7% among films, against a bar of 2% and 22% for predicting no change", "least_change_taken_as_resolved": "4%"}, "mean coordination number": {"bar": "missed, with an error in a change of 13% (15% among films), against a bar of 10% and 69% for predicting no change", "least_change_taken_as_resolved": "17%"}}, "failed": {"Tauc gap, between like materials": "an error in a change of 29%, against a bar of 9% and 24% for predicting no change"}}, "atoms_in_the_cell": {"Ge": 42, "S": 26, "Sb": 28, "Te": 7}, "density_g_per_cm3": 4.904, "youngs_modulus_gpa": null, "mean_coordination": 3.087, "mean_bond_length_angstrom": 2.547, "formation_energy_ev_per_atom": -0.014, "refractive_index": null, "tauc_gap_ev": 0.424, "bulk_modulus_gpa": null, "shear_modulus_gpa": null, "hse06_gap_between_levels_at_gamma_ev": 0.489, "failures": ["It gave no response to a field. As VASP had left it, its gap in r²SCAN is under 0.25 eV on the spectrum's finer mesh, which is too narrow for a finite field, and its response is left out."], "structure_from_the_learned_potential": {"cubic_cell_side_angstrom": 14.069, "positions_angstrom": {"Ge": [[4.093, 12.516, 8.866], [11.295, 4.936, 1.183], [13.663, 11.542, 5.376], [6.138, 5.178, 4.378], [11.028, 11.551, 7.392], [6.648, 1.668, 7.47], [0.128, 4.584, 9.121], [8.136, 5.216, 13.867], [5.661, 11.325, 12.873], [6.592, 4.799, 10.462], [4.301, 1.907, 6.882], [9.527, 3.541, 6.836], [6.647, 2.541, 13.209], [0.845, 2.923, 12.641], [0.465, 13.698, 0.615], [9.437, 8.376, 0.793], [8.429, 6.474, 4.134], [3.954, 12.159, 11.289], [4.255, 3.994, 1.663], [3.241, 0.744, 8.691], [10.14, 9.31, 6.701], [2.451, 11.402, 3.344], [13.774, 2.873, 2.744], [2.295, 6.511, 12.724], [0.814, 4.933, 1.757], [13.169, 6.423, 0.948], [9.236, 8.879, 4.392], [7.266, 1.909, 3.103], [10.774, 9.541, 2.479], [5.56, 1.966, 1.277], [1.426, 12.474, 6.785], [3.358, 0.231, 12.365], [13.784, 9.533, 0.102], [1.133, 4.077, 6.812], [3.339, 6.165, 10.437], [2.128, 5.95, 3.594], [13.504, 8.896, 7.691], [9.206, 6.157, 1.753], [9.501, 6.012, 11.945], [1.793, 7.883, 7.319], [2.363, 4.417, 14.066], [4.032, 0.201, 0.68]], "S": [[2.582, 11.027, 8.068], [6.077, 4.909, 12.871], [8.11, 9.171, 7.93], [11.674, 3.733, 3.004], [8.074, 6.531, 10.293], [1.456, 3.307, 10.481], [0.131, 11.914, 3.272], [7.39, 9.239, 0.924], [7.374, 3.816, 7.381], [5.137, 7.013, 5.508], [10.229, 8.065, 12.709], [1.253, 6.621, 9.372], [8.585, 3.117, 0.327], [12.843, 9.447, 5.571], [8.877, 0.557, 2.075], [6.047, 12.162, 7.807], [1.073, 0.585, 12.422], [3.094, 12.846, 5.249], [6.171, 0.163, 4.165], [11.876, 12.838, 5.761], [5.642, 5.761, 2.068], [2.45, 9.513, 4.705], [12.837, 10.991, 8.722], [3.385, 4.019, 3.795], [2.153, 0.71, 1.769], [12.995, 1.301, 1.212]], "Sb": [[0.499, 1.851, 5.457], [8.164, 12.399, 1.456], [13.268, 8.565, 2.526], [0.678, 0.509, 8.18], [11.333, 9.624, 10.589], [10.306, 0.995, 12.559], [6.706, 0.622, 9.922], [10.754, 2.869, 9.195], [8.618, 10.651, 10.179], [8.442, 2.604, 10.947], [0.357, 6.25, 5.567], [4.033, 7.969, 3.515], [13.751, 7.301, 12.573], [5.971, 9.846, 6.796], [2.181, 10.584, 0.004], [6.036, 8.695, 12.76], [11.736, 0.191, 10.202], [5.061, 11.91, 1.349], [3.643, 8.132, 0.288], [11.266, 7.58, 8.446], [9.46, 13.093, 8.849], [3.226, 1.258, 4.55], [2.011, 10.396, 11.191], [11.856, 5.077, 10.802], [11.08, 12.12, 1.96], [7.891, 13.935, 5.955], [4.31, 2.115, 10.737], [12.163, 3.243, 13.077]], "Te": [[9.957, 1.626, 5.187], [4.137, 8.746, 10.25], [7.98, 12.613, 12.649], [3.678, 4.335, 7.411], [10.409, 5.692, 5.698], [12.04, 11.414, 13.466], [7.21, 10.557, 4.353]]}}, "structure_relaxed_by_dft": {"cubic_cell_side_angstrom": 14.048, "positions_angstrom": {"Ge": [[4.054, 12.52, 8.896], [11.268, 4.832, 1.154], [13.678, 11.552, 5.344], [6.003, 5.101, 4.271], [11.002, 11.534, 7.342], [6.635, 1.691, 7.456], [14.047, 4.654, 9.024], [8.184, 5.145, 13.784], [5.601, 11.255, 12.898], [6.697, 4.705, 10.348], [4.275, 1.903, 6.844], [9.558, 3.607, 6.875], [6.84, 2.357, 13.179], [0.816, 2.909, 12.597], [0.519, 13.742, 0.597], [9.409, 8.349, 0.832], [8.35, 6.412, 4.119], [3.917, 12.1, 11.298], [4.246, 3.979, 1.554], [3.163, 0.778, 8.696], [10.003, 9.301, 6.725], [2.549, 11.509, 3.445], [13.769, 2.862, 2.754], [2.256, 6.478, 12.638], [0.771, 4.95, 1.77], [13.09, 6.401, 0.895], [9.13, 8.826, 4.42], [7.349, 1.941, 3.146], [10.727, 9.465, 2.582], [5.639, 1.973, 1.295], [1.401, 12.48, 6.834], [3.399, 0.241, 12.334], [13.708, 9.533, 0.195], [1.197, 4.106, 6.826], [3.291, 6.057, 10.387], [2.139, 6.035, 3.53], [13.473, 8.863, 7.642], [9.162, 6.101, 1.732], [9.467, 6.124, 11.893], [1.805, 7.894, 7.354], [2.295, 4.427, 14.027], [4.039, 0.253, 0.681]], "S": [[2.606, 10.998, 8.046], [6.184, 4.709, 12.767], [8.049, 9.188, 7.985], [11.653, 3.702, 3.018], [8.041, 6.547, 10.218], [1.241, 3.27, 10.404], [0.195, 11.977, 3.238], [7.322, 9.136, 0.985], [7.362, 3.839, 7.299], [5.112, 6.96, 5.409], [10.136, 8.183, 12.713], [1.219, 6.639, 9.348], [8.781, 3.071, 0.241], [12.835, 9.483, 5.538], [8.893, 0.53, 2.015], [6.034, 12.157, 7.883], [1.094, 0.601, 12.36], [3.108, 12.931, 5.368], [6.237, 0.167, 4.199], [11.899, 12.86, 5.771], [5.554, 5.81, 1.957], [2.521, 9.591, 4.708], [12.817, 10.955, 8.689], [3.389, 4.091, 3.715], [2.137, 0.946, 1.644], [12.961, 1.332, 1.17]], "Sb": [[0.478, 1.911, 5.468], [8.098, 12.351, 1.559], [13.195, 8.446, 2.563], [0.56, 0.558, 8.24], [11.402, 9.674, 10.569], [10.415, 0.917, 12.458], [6.656, 0.695, 9.923], [10.982, 2.775, 8.989], [8.674, 10.672, 10.208], [8.648, 2.54, 10.747], [0.426, 6.297, 5.56], [4.071, 8.02, 3.43], [13.711, 7.367, 12.554], [5.908, 9.889, 6.838], [2.183, 10.533, 14.033], [6.032, 8.609, 12.811], [11.952, 13.672, 10.452], [4.886, 11.848, 1.385], [3.595, 8.051, 0.274], [11.194, 7.603, 8.448], [9.593, 13.107, 8.934], [3.198, 1.292, 4.515], [1.917, 10.373, 11.18], [11.711, 4.978, 10.751], [11.025, 12.06, 2.158], [7.929, 13.908, 5.994], [4.247, 2.175, 10.701], [12.15, 3.175, 13.082]], "Te": [[9.918, 1.661, 5.193], [4.036, 8.673, 10.293], [7.891, 12.585, 12.698], [3.761, 4.373, 7.319], [10.398, 5.74, 5.66], [12.011, 11.488, 13.62], [7.128, 10.553, 4.369]]}}, "structure_as_vasp_had_left_it": {"cubic_cell_side_angstrom": 14.059, "positions_angstrom": {"Ge": [[4.062, 12.529, 8.902], [11.269, 4.835, 1.152], [13.695, 11.555, 5.346], [6.008, 5.104, 4.282], [11.013, 11.543, 7.35], [6.645, 1.688, 7.459], [14.057, 4.661, 9.035], [8.179, 5.158, 13.79], [5.602, 11.262, 12.914], [6.694, 4.709, 10.345], [4.282, 1.904, 6.842], [9.575, 3.605, 6.878], [6.85, 2.361, 13.186], [0.815, 2.907, 12.608], [0.515, 13.748, 0.599], [9.417, 8.36, 0.833], [8.358, 6.42, 4.129], [3.918, 12.108, 11.307], [4.25, 3.984, 1.556], [3.168, 0.778, 8.696], [10.013, 9.309, 6.73], [2.557, 11.515, 3.445], [13.767, 2.854, 2.761], [2.255, 6.48, 12.649], [0.765, 4.944, 1.78], [13.098, 6.405, 0.903], [9.14, 8.838, 4.424], [7.368, 1.951, 3.149], [10.739, 9.48, 2.585], [5.648, 1.976, 1.299], [1.409, 12.486, 6.835], [3.398, 0.243, 12.342], [13.715, 9.544, 0.191], [1.198, 4.107, 6.836], [3.299, 6.056, 10.398], [2.139, 6.035, 3.536], [13.487, 8.87, 7.656], [9.163, 6.109, 1.734], [9.466, 6.134, 11.897], [1.814, 7.905, 7.362], [2.292, 4.427, 14.042], [4.038, 0.259, 0.681]], "S": [[2.617, 11.0, 8.046], [6.178, 4.711, 12.773], [8.056, 9.193, 7.989], [11.644, 3.691, 3.015], [8.036, 6.558, 10.22], [1.246, 3.273, 10.413], [0.198, 11.985, 3.233], [7.325, 9.147, 0.988], [7.374, 3.839, 7.301], [5.115, 6.967, 5.416], [10.137, 8.196, 12.719], [1.225, 6.648, 9.359], [8.79, 3.082, 0.241], [12.848, 9.485, 5.545], [8.907, 0.539, 2.007], [6.048, 12.164, 7.893], [1.089, 0.599, 12.365], [3.12, 12.943, 5.37], [6.249, 0.173, 4.199], [11.915, 12.868, 5.776], [5.553, 5.823, 1.963], [2.526, 9.597, 4.711], [12.828, 10.966, 8.7], [3.396, 4.09, 3.722], [2.131, 0.956, 1.644], [12.96, 1.329, 1.165]], "Sb": [[0.474, 1.907, 5.478], [8.107, 12.365, 1.566], [13.212, 8.46, 2.569], [0.558, 0.551, 8.249], [11.41, 9.683, 10.584], [10.417, 0.913, 12.471], [6.66, 0.688, 9.933], [10.998, 2.775, 8.998], [8.671, 10.677, 10.221], [8.652, 2.544, 10.754], [0.425, 6.304, 5.569], [4.076, 8.022, 3.426], [13.713, 7.369, 12.562], [5.912, 9.892, 6.843], [2.18, 10.551, 14.038], [6.035, 8.611, 12.824], [11.961, 13.684, 10.458], [4.893, 11.864, 1.398], [3.59, 8.06, 0.281], [11.202, 7.603, 8.457], [9.593, 13.117, 8.939], [3.199, 1.295, 4.507], [1.913, 10.377, 11.177], [11.719, 4.99, 10.757], [11.04, 12.082, 2.163], [7.942, 13.907, 5.997], [4.245, 2.185, 10.707], [12.157, 3.176, 13.091]], "Te": [[9.941, 1.649, 5.202], [4.047, 8.678, 10.3], [7.901, 12.59, 12.707], [3.768, 4.378, 7.33], [10.419, 5.743, 5.663], [12.016, 11.505, 13.624], [7.13, 10.561, 4.367]]}}, "electronic_dielectric_constant": null, "notes_on_the_results": {"why_null": "Values of refractive_index that aren't known to be sound are left out. Values of youngs_modulus_gpa, bulk_modulus_gpa and shear_modulus_gpa that aren't known to be sound are left out."}, "run_times": ["melt and quench on a learned NEP in LAMMPS, and an anneal on PET-MAD-S 1.6, 6 runs (97 to 103 atoms): 931 to 1,411 s each on 4 vCPUs (AMD EPYC).", "r²SCAN+rVV10 relaxation in our DFT code, 6 runs (97 to 103 atoms): 60 to 80 s each on 8 vCPUs (AMD EPYC).", "r²SCAN optical spectrum and HSE06 levels in our DFT code, 6 runs (97 to 103 atoms): 86 to 278 s each on 16 vCPUs (AMD EPYC, Intel Xeon)."]}